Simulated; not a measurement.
{"material": "amorphous Al₀.₆Ga₀.₄O₁.₅ on SiGe₃", "family": "amorphous insulators on silicon, germanium and other cubic channels", "design": {"channel": "SiGe3", "host": "Al", "guest": "Ga", "share": 0.4, "nitrogen": 0}, "what": "one cell of amorphous Al₀.₆Ga₀.₄O₁.₅", "formula": "Al30Ga20O75", "method": "Quenched from the melt with the learned potential PET-MAD, which also gave the vibrations, and relaxed with its cell in r²SCAN (our DFT code). The gap with vibrations is from one snapshot, so its difference from the gap at rest is noisy. A gap is at Γ. It passes over one filled level for every 20 anions, and up to as many empty ones that are spread over fewer than ten atoms. The optical permittivity is from r²SCAN in VASP.", "check_against_measurements": {"summary": "This method failed its check, against internal photoemission from one group on 12 channels and photoemission from seven groups on silicon. Between channels, a change in the insulator's conduction edge over the channel's valence edge was 0.68 eV off (root mean square), where 0.5 was allowed and predicting no change gives 0.70. A change of insulator was 0.69 eV off for electrons, against 0.64, and 0.87 for holes, against 0.92. Without silica, both were about twice as far off as predicting no change. Against internal photoemission, the conduction edges of insulators other than silica lay 0.5 eV too low on silicon, on average, and 0.5 eV too high on germanium. Barriers for holes were 0.7 eV too high on average, and Al₂O₃'s and HfO₂'s on silicon 0.9 to 2.3 eV too high. Nine of the alloy channels weren't compared, SiGe among them. The channel's gap, which the barrier for electrons subtracts, is unchecked, as are the density, the permittivity and the bonds.", "properties": {}}, "caveats": ["By our own rule, a cell is partly crystallised if its cations' strongest Bragg peak is over half a perfect crystal's. Glassy ones have 0.15 to 0.4 of it, and some lie between.", "The hybrid's gaps of these glasses can miss those of real films by about 2 eV either way. Silica's is 9.9 eV against a measured 8.9 (Afanas'ev and Stesmans, 2000)."], "quench_ps": 14.4, "partly_crystallised": false, "density_g_cm3": 3.856, "optical_permittivity_zz": 2.97, "gap_ev": {"r2scan": 3.521, "hse06": 4.639, "dielectric_dependent_pbe0": 6.27, "dielectric_dependent_pbe0_with_vibrations": 6.219}, "cations": {"Al": {"anions_around": 4.467, "median_bond_angstrom": 1.807}, "Ga": {"anions_around": 4.6, "median_bond_angstrom": 1.888}}, "largest_force_left_ev_angstrom": 0.039, "structure_from_learned_potential": {"lattice_angstrom": [[11.37, 0.0, 0.0], [0.0, 11.37, 0.0], [0.0, 0.0, 11.37]], "sites_fractional": [["Al", 0.5204, 0.7168, 0.3628], ["O", 0.5254, 0.102, 0.6244], ["O", 0.5984, 0.0835, 0.9604], ["O", 0.2318, 0.8804, 0.4845], ["Al", 0.7237, 0.9221, 0.5375], ["O", 0.2022, 0.3008, 0.4878], ["O", 0.6029, 0.6378, 0.4863], ["Al", 0.9114, 0.037, 0.1529], ["O", 0.9677, 0.3095, 0.8752], ["Ga", 0.9938, 0.1853, 0.3755], ["Al", 0.1596, 0.9945, 0.9986], ["O", 0.8713, 0.6261, 0.4366], ["O", 0.0016, 0.8387, 0.5401], ["Al", 0.0937, 0.9185, 0.4372], ["O", 0.9563, 0.1796, 0.0928], ["Ga", 0.2299, 0.1376, 0.507], ["O", 0.6342, 0.2685, 0.5209], ["O", 0.4007, 0.277, 0.0], ["O", 0.479, 0.0771, 0.156], ["O", 0.0403, 0.5247, 0.2145], ["O", 0.0956, 0.096, 0.8941], ["Al", 0.3366, 0.6059, 0.2407], ["O", 0.4381, 0.8999, 0.9826], ["Ga", 0.4759, 0.7735, 0.0832], ["O", 0.9981, 0.4131, 0.6543], ["Al", 0.6961, 0.1835, 0.8906], ["O", 0.777, 0.011, 0.6602], ["O", 0.7505, 0.2548, 0.2962], ["Ga", 0.0075, 0.8225, 0.1633], ["O", 0.4301, 0.3521, 0.4322], ["Al", 0.0254, 0.7788, 0.6847], ["Ga", 0.9204, 0.2719, 0.642], ["O", 0.232, 0.6939, 0.3206], ["Al", 0.9006, 0.0196, 0.751], ["Al", 0.3501, 0.8511, 0.8664], ["O", 0.3033, 0.2392, 0.235], ["Ga", 0.2016, 0.6845, 0.9921], ["Al", 0.7256, 0.6056, 0.3888], ["O", 0.1493, 0.3489, 0.049], ["O", 0.4276, 0.8033, 0.4539], ["Al", 0.964, 0.1714, 0.9397], ["Al", 0.4132, 0.4395, 0.67], ["Al", 0.2913, 0.338, 0.3559], ["O", 0.6441, 0.8399, 0.0994], ["O", 0.3764, 0.1317, 0.4366], ["Al", 0.7196, 0.7155, 0.0315], ["O", 0.39, 0.1212, 0.8416], ["Al", 0.2716, 0.2528, 0.08], ["O", 0.4616, 0.5741, 0.3276], ["Ga", 0.8491, 0.4096, 0.931], ["O", 0.909, 0.0665, 0.3077], ["O", 0.84, 0.0988, 0.8772], ["O", 0.4016, 0.2867, 0.6628], ["O", 0.8921, 0.2581, 0.4793], ["Ga", 0.7865, 0.6354, 0.7832], ["O", 0.682, 0.46, 0.3652], ["Al", 0.5597, 0.703, 0.623], ["O", 0.2665, 0.9598, 0.2752], ["Al", 0.9495, 0.5794, 0.0945], ["O", 0.8186, 0.6479, 0.1287], ["O", 0.0022, 0.1393, 0.6905], ["O", 0.3272, 0.6498, 0.0901], ["Al", 0.7538, 0.3375, 0.4372], ["O", 0.5541, 0.4598, 0.6123], ["Al", 0.7288, 0.8441, 0.2535], ["O", 0.0956, 0.0743, 0.4457], ["Ga", 0.7422, 0.0926, 0.3228], ["Al", 0.9258, 0.5317, 0.5659], ["O", 0.18, 0.7377, 0.6882], ["O", 0.7714, 0.2434, 0.6956], ["O", 0.5699, 0.6518, 0.0101], ["O", 0.7925, 0.8522, 0.4129], ["O", 0.1757, 0.3183, 0.7742], ["O", 0.6457, 0.9718, 0.2744], ["O", 0.3676, 0.6972, 0.8602], ["O", 0.9171, 0.6529, 0.6757], ["O", 0.763, 0.0965, 0.1322], ["O", 0.247, 0.0989, 0.6614], ["O", 0.0471, 0.9667, 0.0999], ["O", 0.8573, 0.8837, 0.1716], ["O", 0.4061, 0.6737, 0.6458], ["Ga", 0.8022, 0.2635, 0.1388], ["Al", 0.2714, 0.6246, 0.7482], ["O", 0.7641, 0.4712, 0.8027], ["Ga", 0.4431, 0.2872, 0.843], ["Ga", 0.1285, 0.565, 0.3441], ["Ga", 0.1026, 0.4184, 0.8934], ["O", 0.0294, 0.8207, 0.3262], ["O", 0.3713, 0.9072, 0.7221], ["O", 0.893, 0.4006, 0.1184], ["Ga", 0.6248, 0.0097, 0.1091], ["Ga", 0.3613, 0.0859, 0.2672], ["O", 0.9807, 0.8939, 0.7706], ["O", 0.2735, 0.5023, 0.6457], ["O", 0.6239, 0.8365, 0.6048], ["O", 0.601, 0.2801, 0.8032], ["O", 0.0714, 0.2901, 0.2897], ["O", 0.7427, 0.2964, 0.9892], ["O", 0.6626, 0.7102, 0.2927], ["O", 0.1842, 0.5673, 0.8727], ["O", 0.2646, 0.0955, 0.0513], ["Al", 0.4768, 0.2294, 0.5299], ["Al", 0.1433, 0.1661, 0.7605], ["O", 0.7949, 0.7324, 0.9029], ["O", 0.9696, 0.521, 0.9488], ["Ga", 0.5344, 0.4766, 0.4406], ["O", 0.257, 0.4731, 0.2902], ["Al", 0.3136, 0.8326, 0.3468], ["O", 0.2112, 0.8556, 0.9414], ["Al", 0.6845, 0.3851, 0.6867], ["Al", 0.9197, 0.7723, 0.4288], ["Ga", 0.1513, 0.4098, 0.6014], ["Al", 0.6828, 0.1367, 0.6082], ["O", 0.0584, 0.7021, 0.0739], ["O", 0.7008, 0.0618, 0.4729], ["O", 0.6186, 0.6459, 0.7549], ["O", 0.4339, 0.7776, 0.2403], ["O", 0.0738, 0.5301, 0.4905], ["Al", 0.0408, 0.3702, 0.1663], ["O", 0.435, 0.4648, 0.8231], ["Ga", 0.5083, 0.6031, 0.8691], ["O", 0.79, 0.4427, 0.5658], ["Ga", 0.4304, 0.0876, 0.9972], ["Al", 0.3992, 0.0601, 0.7034], ["Ga", 0.3229, 0.8062, 0.5946]]}, "structure_after_r2scan": {"lattice_angstrom": [[11.329, -0.058, 0.202], [-0.058, 11.402, 0.009], [0.202, 0.009, 11.35]], "sites_fractional": [["Al", 0.5223, 0.7157, 0.3637], ["O", 0.5232, 0.1044, 0.6261], ["O", 0.6004, 0.0868, 0.9585], ["O", 0.2333, 0.881, 0.4883], ["Al", 0.7218, 0.9234, 0.5381], ["O", 0.2026, 0.2993, 0.4882], ["O", 0.6048, 0.6397, 0.4856], ["Al", 0.911, 0.0367, 0.1531], ["O", 0.969, 0.3088, 0.8756], ["Ga", 0.9931, 0.1808, 0.3754], ["Al", 0.1609, 0.9979, 0.9966], ["O", 0.8739, 0.6278, 0.4343], ["O", 0.004, 0.8382, 0.5368], ["Al", 0.1003, 0.9178, 0.4306], ["O", 0.9553, 0.1792, 0.0914], ["Ga", 0.2289, 0.1361, 0.5062], ["O", 0.6357, 0.2703, 0.5254], ["O", 0.4011, 0.2754, 0.9998], ["O", 0.4784, 0.0756, 0.1552], ["O", 0.0421, 0.5239, 0.2143], ["O", 0.0971, 0.0978, 0.8935], ["Al", 0.341, 0.6075, 0.2428], ["O", 0.441, 0.8994, 0.9825], ["Ga", 0.4773, 0.7753, 0.0826], ["O", 0.9955, 0.4126, 0.6556], ["Al", 0.6973, 0.1888, 0.8846], ["O", 0.7785, 0.0131, 0.6566], ["O", 0.7484, 0.2544, 0.2974], ["Ga", 0.0081, 0.8224, 0.1599], ["O", 0.433, 0.3513, 0.4321], ["Al", 0.0246, 0.7795, 0.6819], ["Ga", 0.9196, 0.2708, 0.6418], ["O", 0.234, 0.6932, 0.3254], ["Al", 0.8998, 0.0197, 0.7479], ["Al", 0.3525, 0.8525, 0.869], ["O", 0.3054, 0.2395, 0.237], ["Ga", 0.2056, 0.6828, 0.9932], ["Al", 0.7295, 0.6076, 0.3857], ["O", 0.1506, 0.3484, 0.0497], ["O", 0.4289, 0.8023, 0.4551], ["Al", 0.9625, 0.1705, 0.9385], ["Al", 0.4115, 0.4426, 0.6714], ["Al", 0.2954, 0.3398, 0.3568], ["O", 0.645, 0.8405, 0.0974], ["O", 0.379, 0.131, 0.4367], ["Al", 0.7201, 0.7137, 0.0316], ["O", 0.3875, 0.1185, 0.8423], ["Al", 0.2702, 0.2523, 0.0835], ["O", 0.4634, 0.5737, 0.3301], ["Ga", 0.8487, 0.4109, 0.9242], ["O", 0.9051, 0.0659, 0.3074], ["O", 0.8401, 0.0994, 0.8751], ["O", 0.4012, 0.2901, 0.665], ["O", 0.8897, 0.2546, 0.4803], ["Ga", 0.7838, 0.6355, 0.7814], ["O", 0.6872, 0.4611, 0.3655], ["Al", 0.5603, 0.702, 0.6246], ["O", 0.265, 0.9578, 0.2811], ["Al", 0.9479, 0.5742, 0.0962], ["O", 0.8163, 0.6441, 0.1261], ["O", 0.0034, 0.1407, 0.6886], ["O", 0.3277, 0.6507, 0.0924], ["Al", 0.7561, 0.3382, 0.4367], ["O", 0.5544, 0.4622, 0.6119], ["Al", 0.7279, 0.8464, 0.2539], ["O", 0.096, 0.073, 0.4439], ["Ga", 0.7373, 0.0925, 0.3218], ["Al", 0.9267, 0.5311, 0.5648], ["O", 0.1779, 0.7353, 0.6882], ["O", 0.7687, 0.2417, 0.7002], ["O", 0.5688, 0.652, 0.0096], ["O", 0.7914, 0.8523, 0.413], ["O", 0.1764, 0.3191, 0.7717], ["O", 0.641, 0.9703, 0.2753], ["O", 0.3631, 0.6983, 0.8636], ["O", 0.9163, 0.653, 0.6722], ["O", 0.7616, 0.0958, 0.1334], ["O", 0.2473, 0.0984, 0.6607], ["O", 0.0477, 0.9685, 0.1], ["O", 0.8572, 0.883, 0.1696], ["O", 0.4059, 0.6735, 0.649], ["Ga", 0.802, 0.2637, 0.1375], ["Al", 0.27, 0.6248, 0.7483], ["O", 0.7631, 0.4712, 0.8002], ["Ga", 0.4381, 0.2869, 0.8401], ["Ga", 0.1287, 0.5638, 0.3422], ["Ga", 0.1041, 0.4167, 0.8949], ["O", 0.0309, 0.8237, 0.322], ["O", 0.37, 0.9058, 0.7229], ["O", 0.8939, 0.4005, 0.1254], ["Ga", 0.6246, 0.0091, 0.1066], ["Ga", 0.3602, 0.0859, 0.2689], ["O", 0.979, 0.8953, 0.7671], ["O", 0.2726, 0.5032, 0.6445], ["O", 0.622, 0.8371, 0.6094], ["O", 0.5978, 0.286, 0.8051], ["O", 0.0709, 0.2875, 0.2889], ["O", 0.7448, 0.2969, 0.9879], ["O", 0.665, 0.7104, 0.2907], ["O", 0.1856, 0.5647, 0.8752], ["O", 0.2636, 0.0962, 0.0551], ["Al", 0.4767, 0.2302, 0.5314], ["Al", 0.1425, 0.1676, 0.7584], ["O", 0.7963, 0.7313, 0.9007], ["O", 0.969, 0.5188, 0.9488], ["Ga", 0.5369, 0.4772, 0.4406], ["O", 0.2602, 0.4731, 0.2906], ["Al", 0.3164, 0.8311, 0.3496], ["O", 0.2119, 0.8588, 0.9433], ["Al", 0.6817, 0.3851, 0.6861], ["Al", 0.9202, 0.7752, 0.428], ["Ga", 0.1511, 0.4093, 0.6023], ["Al", 0.6824, 0.1374, 0.6081], ["O", 0.0581, 0.6999, 0.0726], ["O", 0.6952, 0.0608, 0.4731], ["O", 0.617, 0.6452, 0.7556], ["O", 0.4357, 0.7744, 0.2417], ["O", 0.0741, 0.5273, 0.4898], ["Al", 0.0403, 0.3697, 0.1688], ["O", 0.4292, 0.4666, 0.8244], ["Ga", 0.5034, 0.603, 0.8721], ["O", 0.7918, 0.4411, 0.5646], ["Ga", 0.4323, 0.0917, 0.9972], ["Al", 0.3958, 0.0576, 0.7039], ["Ga", 0.3221, 0.8052, 0.5963]]}, "run_times": ["r²SCAN and HSE06 on the channel's crystal in our DFT code (8 atoms): 227 s on 16 vCPUs (AMD EPYC).", "melt, quench and vibrations of the glass with PET-MAD, 6 runs (125 atoms): 2,132 to 4,314 s each on 4 vCPUs (AMD EPYC).", "r²SCAN relaxation of the glass in our DFT code, 6 runs (125 atoms): 94 to 353 s each on 16 vCPUs (AMD EPYC, Intel Xeon).", "levels of the glass in our DFT code, once with HSE06 and twice with dielectric-dependent PBE0, 6 runs (125 atoms): 272 to 484 s each on 16 vCPUs (AMD EPYC, Intel Xeon).", "melt and quench of the insulator on the channel with PET-MAD, 10 runs (254 atoms): 808 to 1,592 s each on 16 vCPUs (AMD EPYC, Intel Xeon).", "r²SCAN relaxation of the stack in our DFT code, 10 runs (254 atoms): 238 to 955 s each on 16 vCPUs (AMD EPYC, Intel Xeon)."]}